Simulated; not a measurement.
{"formula": "La2PtZn3Al4", "space_group": "P-4m2", "property": "plasma frequency and Fermi velocity", "method": {"name": "r²SCAN", "program": "The DFT code and BoltzTraP2 26.3.1", "known_error": "In our tests on 28 metals, its plasma frequencies missed the measured ones by 13% in the median and were mostly too high, most of all in the magnets Fe and FeSn, at 1.7 and 2.6 times the measured."}, "notes": ["BoltzTraP2 interpolated the bands from 115 irreducible k-points. The sums over the Fermi surface are at 300 K, without spin–orbit coupling. The plasma frequency is Drude's, unscreened. All electrons are taken to have one mean free path λ, which isn't calculated. Correlations that make electrons heavier are left out."], "structure": {"cell": {"a": 4.312, "c": 10.65}, "sites": [["La", "2g", 0, 0.5, 0.2459], ["Pt", "1a", 0, 0, 0], ["Zn", "1b", 0.5, 0.5, 0], ["Zn", "2g", 0, 0.5, 0.6373], ["Al", "1c", 0.5, 0.5, 0.5], ["Al", "1d", 0, 0, 0.5], ["Al", "2g", 0, 0.5, 0.877]], "relaxed_in": "r²SCAN", "starting_structure": "a calculated one from the Alexandria database"}, "values": {"plasma_frequency_eV": 4.46, "rms_fermi_velocity_1e5_m_per_s": 6.14, "resistivity_times_mean_free_path_1e-16_ohm_m2": 16.3, "lowest_plasma_frequency_eV": 4.04, "highest_plasma_frequency_eV": 4.65, "resistivity_times_mean_free_path_along_best_axis_1e-16_ohm_m2": 15.4, "resistivity_times_mean_free_path_along_worst_axis_1e-16_ohm_m2": 18.7}, "ground_state": {"method": "r²SCAN", "program": "dft", "energy_above_hull_meV_per_atom": 48, "magnetic_order": "none"}, "notes_on_the_results": {"notes": ["The plasma frequency is 4.65 eV in the ab plane and 4.04 along c, with a root mean square of 4.46. On their own k-mesh, these sums have 0.40 states per eV and atom at the Fermi level.", "The resistivity times λ is 15.4 × 10⁻¹⁶ Ω m² in the ab plane and 18.7 along c, with a harmonic mean of 16.3."]}, "run_times": {"this_property": ["r²SCAN single point with band energies (10 atoms, 256 k-points, bands at 50 k-points): 23 s on 4 vCPUs (AMD EPYC).", "r²SCAN single point with band energies, 2 runs (10 atoms, 256 k-points): 13 s (bands at 115 k-points) and 17 s (bands at 320 k-points) on 16 vCPUs (AMD EPYC).", "BoltzTraP2, band interpolation and Boltzmann transport, 2 runs (10 atoms, 5 bands): 4 s (50 irreducible k-points) and 7 s (115 irreducible k-points) on 4 vCPUs (AMD EPYC).", "Together these used 10 vCPU-minutes."]}}